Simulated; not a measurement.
{"formula": "C8H9NO", "space_group": "P-1", "property": "electric field gradients and quadrupole couplings", "method": {"name": "r²SCAN+rVV10", "program": "dft", "known_error": "In our tests on 74 crystals, 83 quadrupole couplings of various elements lay typically 10% from the measured ones, and within 25% four times in five, though small ones can be far off."}, "notes": ["The gradients are for atoms at rest. Vzz is the tensor's principal value of largest size. A coupling is the size of eQVzz/h, for the isotope's tabulated quadrupole moment Q (Stone, IAEA, INDC(NDS)-0833, 2021). A site's number counts its element's sites in the structure's order.", "Our tests had no ²H, and no ¹⁴N in a molecule. Where water or a CH₃, NH₃ or NH₄ group turns, a measured coupling is an average, and can be far smaller.", "The remaining notes are on the crystal's structure and ground state.", "In a crystal of molecules, the gap in r²SCAN+rVV10 was typically 35 to 45% narrower than by G₀W₀ in our tests."], "values": {"sites": {"C1": {"Vzz_1e21_V_per_m2": 2.28, "asymmetry": 0.33}, "C2": {"Vzz_1e21_V_per_m2": 2.69, "asymmetry": 0.19}, "C3": {"Vzz_1e21_V_per_m2": -2.89, "asymmetry": 0.08}, "C4": {"Vzz_1e21_V_per_m2": 2.74, "asymmetry": 0.29}, "C5": {"Vzz_1e21_V_per_m2": 0.7, "asymmetry": 0.39}, "C6": {"Vzz_1e21_V_per_m2": 3.81, "asymmetry": 0.62}, "C7": {"Vzz_1e21_V_per_m2": 2.38, "asymmetry": 0.27}, "C8": {"Vzz_1e21_V_per_m2": 2.64, "asymmetry": 0.23}, "H1": {"Vzz_1e21_V_per_m2": 2.62, "asymmetry": 0.22, "isotope": "2H", "quadrupole_coupling_size_MHz": 0.181, "highest_NQR_line_MHz": 0.145}, "H2": {"Vzz_1e21_V_per_m2": 2.86, "asymmetry": 0.08, "isotope": "2H", "quadrupole_coupling_size_MHz": 0.197, "highest_NQR_line_MHz": 0.152}, "H3": {"Vzz_1e21_V_per_m2": 2.86, "asymmetry": 0.08, "isotope": "2H", "quadrupole_coupling_size_MHz": 0.198, "highest_NQR_line_MHz": 0.152}, "H4": {"Vzz_1e21_V_per_m2": 2.83, "asymmetry": 0.03, "isotope": "2H", "quadrupole_coupling_size_MHz": 0.196, "highest_NQR_line_MHz": 0.148}, "H5": {"Vzz_1e21_V_per_m2": 2.75, "asymmetry": 0.02, "isotope": "2H", "quadrupole_coupling_size_MHz": 0.19, "highest_NQR_line_MHz": 0.144}, "H6": {"Vzz_1e21_V_per_m2": 2.75, "asymmetry": 0.03, "isotope": "2H", "quadrupole_coupling_size_MHz": 0.19, "highest_NQR_line_MHz": 0.144}, "H7": {"Vzz_1e21_V_per_m2": 2.52, "asymmetry": 0.09, "isotope": "2H", "quadrupole_coupling_size_MHz": 0.174, "highest_NQR_line_MHz": 0.135}, "H8": {"Vzz_1e21_V_per_m2": 2.79, "asymmetry": 0.09, "isotope": "2H", "quadrupole_coupling_size_MHz": 0.193, "highest_NQR_line_MHz": 0.149}, "H9": {"Vzz_1e21_V_per_m2": 2.85, "asymmetry": 0.06, "isotope": "2H", "quadrupole_coupling_size_MHz": 0.197, "highest_NQR_line_MHz": 0.151}, "O": {"Vzz_1e21_V_per_m2": -14.0, "asymmetry": 0.36, "isotope": "17O", "quadrupole_coupling_size_MHz": 8.66, "highest_NQR_line_MHz": 2.54}, "N": {"Vzz_1e21_V_per_m2": -5.78, "asymmetry": 0.51, "Vzz_axis": "at 86° to the line to its nearest atom, an H", "isotope": "14N", "quadrupole_coupling_size_MHz": 2.86, "highest_NQR_line_MHz": 2.51}}}, "structure": {"cell": {"a": 6.615, "b": 6.785, "c": 7.647, "alpha": 94.41, "beta": 103.36, "gamma": 92.77}, "sites": [["C", "2i", 0.017, 0.4925, 0.2832], ["C", "2i", 0.0471, 0.6625, 0.1999], ["C", "2i", 0.175, 0.3624, 0.3214], ["C", "2i", 0.2341, 0.7069, 0.1524], ["C", "2i", 0.271, 0.8915, 0.0654], ["C", "2i", 0.2938, 0.1044, 0.5163], ["C", "2i", 0.3613, 0.4012, 0.2697], ["C", "2i", 0.3887, 0.5725, 0.1875], ["H", "2i", -0.0092, 0.1472, 0.4103], ["H", "2i", 0.0765, 0.2362, 0.827], ["H", "2i", 0.1278, 0.5391, 0.6771], ["H", "2i", 0.1586, 0.9996, 0.0814], ["H", "2i", 0.2597, 0.86, 0.9207], ["H", "2i", 0.4267, 0.9606, 0.1253], ["H", "2i", 0.4514, 0.1683, 0.5251], ["H", "2i", 0.4833, 0.2984, 0.2928], ["H", "2i", 0.4657, 0.3974, 0.8514], ["O", "2i", 0.2635, 0.9594, 0.5983], ["N", "2i", 0.1419, 0.1959, 0.4127]], "relaxed_in": "r²SCAN+rVV10", "starting_structure": "a measured one from the Crystallography Open Database"}, "ground_state": {"method": "r²SCAN+rVV10", "program": "dft", "energy_above_hull_meV_per_atom": 142, "magnetic_order": "none"}, "notes_on_the_results": {"notes": ["By Löwdin's projections, N's p orbital along the axis of Vzz holds 1.55 electrons, and the two across it 1.25 each on average. These counts move charge from anions to cations, so they compare only between sites with like neighbours, and to about 0.03 electron. In our tests such counts followed large changes of a gradient, but not always those of about 10%.", "The remaining notes are on the crystal's structure and ground state.", "Its volume ends 6% smaller than in the measured structure from which it began. The calculation leaves out thermal and zero-point expansion."]}, "run_times": {"this_property": ["r²SCAN+rVV10 single point with electric field gradients (38 atoms, 120 k-points): 18 s on 16 vCPUs (Intel Xeon).", "r²SCAN+rVV10 single point (38 atoms, 120 k-points): 21 s on 16 vCPUs (Intel Xeon).", "Together these used 10 vCPU-minutes."]}}